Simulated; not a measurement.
{"formula": "La2O2Te", "space_group": "I4/mmm", "property": "electronic permittivity and Born charges", "method": {"name": "HSE06 perturbation theory, with the ions held, on the structure from r²SCAN", "program": "dft", "known_error": "In our tests of HSE06 on 19 crystals without moments, the electronic permittivity was typically 2% from the measured one, and at worst 35% too low."}, "notes": ["The indices and the reflectance, at normal incidence, hold well below the gap and above the vibrations, and the polarisability is by Clausius and Mossotti's relation. A single permittivity is a mean over directions, and the single index and the reflectance follow from the mean electronic permittivity. The principal indices are listed lowest first, and the birefringence is their spread.", "Tensors have x along a and y in the plane of a and b, and a Born tensor is that of the atom at its site's listed position, with a row for each direction of the field.", "The structure's stability wasn't tested in HSE06.", "The values leave out spin–orbit coupling.", "The remaining notes are on the crystal's structure and ground state.", "The gap in r²SCAN is typically 20 to 30% too narrow, by our tests.", "With spin–orbit coupling a gap in r²SCAN is usually too narrow, so it needn't be nearer the real one than the gap without."], "values": {"electronic_permittivity": 5.89, "refractive_index": 2.43, "principal_refractive_indices": [2.294, 2.49, 2.49], "birefringence": 0.196, "reflectance_below_the_gap": 0.173, "electronic_polarisability_Å3_per_formula_unit": 16.6, "electronic_permittivity_tensor": [[6.2, 0, 0], [0, 6.2, 0], [0, 0, 5.26]], "born_charges_e": [{"site": "La", "mean": 4.32, "tensor": [[4.46, 0, 0], [0, 4.46, 0], [0, 0, 4.06]]}, {"site": "O", "mean": -3.07, "tensor": [[-3.09, 0, 0], [0, -3.09, 0], [0, 0, -3.04]]}, {"site": "Te", "mean": -2.51, "tensor": [[-2.74, 0, 0], [0, -2.74, 0], [0, 0, -2.03]]}]}, "structure": {"cell": {"a": 4.131, "c": 13.159}, "sites": [["La", "4e", 0, 0, 0.3409], ["O", "4d", 0, 0.5, 0.25], ["Te", "2a", 0, 0, 0]], "relaxed_in": "r²SCAN", "starting_structure": "a measured one from the Crystallography Open Database"}, "ground_state": {"method": "r²SCAN", "program": "dft", "energy_above_hull_meV_per_atom": 0, "magnetic_order": "none"}, "run_times": {"this_property": ["HSE06 single point (5 atoms, 36 k-points): 6 s on 16 vCPUs (AMD EPYC).", "HSE06 DFPT permittivity and Born charges with their ground state (5 atoms, 36 k-points, 864-point k-mesh for the field's response in a reduced basis, 18-point k-mesh for the exact exchange in that response): 3.7 min on 32 vCPUs (AMD EPYC).", "Together these used 2.0 vCPU-hours."]}}